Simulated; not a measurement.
{"formula": "PdS2", "space_group": "Pbca", "property": "the gap in a hybrid that is tuned to an exact condition in this crystal", "method": {"name": "an optimally tuned hybrid, starting from the crystal as relaxed in r²SCAN", "program": "Our DFT code; Quantum ESPRESSO 7.5 and the patched development version 8.0dev_s227 for the tuning; Wannier90 4.0.3", "run_in": "an optimally tuned hybrid", "in_general": "It is a PBE-based variant of Wing et al.'s hybrid (arXiv:2012.03278). Exact exchange has a share 1/ε∞ at long range. At short range it is tuned until removing an electron from a valence Wannier function costs its level's depth. Elements beyond Ni bring spin–orbit coupling. On 16 simple solids' measured cells, ours missed measured gaps by 0.13 eV on average, 0.4 at worst, allowing for omitted zero-point motion. Quantum ESPRESSO gives the energies, Wannier90 the function, pydefect the images' term and our DFT code the bands. Our own scripts find the share and the function's level and spread, and take spin–orbit coupling and off-mesh edges from a simpler hybrid."}, "notes": ["The crystal as relaxed in r²SCAN was calculated, with no atom moved, in a hybrid based on PBE whose share of exact exchange changes smoothly with the distance between electrons, from one value to another, and is half-way at 1.3 Å. That distance, set by a range parameter of 0.2 per bohr, is held fixed. Quantum ESPRESSO and Wannier90 tuned the share, and our DFT code gave the bands."], "caution": "Some of these results are doubtful; see the notes after them.", "values": {"band_gap_by_the_optimally_tuned_hybrid_in_eV": null, "excess_of_the_least_direct_gap_over_the_band_gap_by_the_optimally_tuned_hybrid_in_eV": null, "tuned_share_of_exact_exchange_at_short_range_in_%": 21.4, "spread_of_the_Wannier_function_that_it's_tuned_on_in_Å²": 2.52}, "structure": {"cell": {"a": 5.48, "b": 5.568, "c": 7.89}, "sites": [["Pd", "4a", 0, 0, 0], ["S", "8c", 0.1048, 0.1106, 0.4213]], "relaxed_in": "r²SCAN", "starting_structure": "a measured one from the Crystallography Open Database"}, "notes_on_the_results": {"notes": ["At long range the share is 8.9%, the inverse of the electronic permittivity, which by perturbation theory in r²SCAN is 11.2, the mean of the principal values 5.3, 14.0 and 14.2. One share is a rough description of screening that differs so much by direction.", "The share at short range was tuned on a Wannier function of the topmost isolated valence bands (9 per formula unit). Of the functions nearest to S, which make up 66% of the levels near the valence top, it had the highest mean level in a first trial. Its centre is at S, and its spread is 2.52 Å². The functions nearest to Pd make up 34%, and tuning on one of them could move the gap by a few tenths of an eV or more.", "In exact theory, taking an electron out of the highest filled level costs just that level's depth. A solid's bands are too spread out to show whether a hybrid obeys this, so it is asked of the function. In a cell of 48 atoms, with 0.20 eV added for the hole's periodic images, taking the electron out cost 0.03 eV more than the depth at a share of 20%, and 0.05 eV less than the depth at a share of 24%. A straight line through those gives the tuned share, 21.4%.", "Band gap in the tuned hybrid, without spin–orbit coupling: 1.12 eV, indirect, from Γ to a point near k = (0.4, 0.46, 0). The least direct gap is 1.92 eV, at a point near k = (0.27, 0.01, 0). Here k is in the reciprocal axes of the conventional cell.", "The gap with the coupling isn't given. With the coupling, r²SCAN's gap is 0.37 eV, but it may be one between inverted bands, which this hybrid would misjudge. In an ordinary gap the coupling makes about the same change in r²SCAN and in the hybrid, and that couldn't be shown here."]}, "run_times": {"this_calculation": ["Our DFT code, r²SCAN DFPT permittivity and Born charges with their ground state (12 atoms, 96 k-points, 384-point k-mesh for the field's response in a reduced basis): 2.3 min on 16 vCPUs (AMD EPYC).", "pydefect, image-charge correction: 2 s on 4 vCPUs (AMD EPYC).", "Our DFT code, PBE-based global hybrid single point (12 atoms, 64 k-points): 75 s on 16 vCPUs (AMD EPYC).", "Our DFT code, PBE-based global hybrid single point with band energies (12 atoms, 64 k-points, bands at 5 k-points): 2.8 min on 16 vCPUs (AMD EPYC).", "Our DFT code, range-separated hybrid single point (12 atoms, 64 k-points): 37 s on 16 vCPUs (AMD EPYC).", "Our DFT code, r²SCAN+SOC single point with band energies (12 atoms, 72 k-points, with a search for the band edges): 5.3 min on 16 vCPUs (Intel Xeon)."]}}